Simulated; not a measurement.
{"material": "amorphous Ni₆₆Si₂₇P₇", "nominal_atomic_percent": {"Ni": 66.0, "P": 7.0, "Si": 27.0}, "how_its_cells_were_made": "The learned potential PET-MAD-S 1.6 cooled 6 melts of about 100 atoms (starting temperature 1400 to 2000 K) at 16 to 22 K/ps, with its pressure corrected to DFT's, to 45% of their starting temperature, and then to 300 K in a few ps. VASP, in r²SCAN at one k-point, without spin, then relaxed each glass's atoms and volume at 0 K. So fast a quench leaves more disorder than a real glass has, and the composition may really crystallise or unmix.", "cell": "Number 4 of 6. One cell's values scatter about the glass's.", "atoms_in_the_cell": {"Ni": 67, "P": 8, "Si": 27}, "structure": {"method": "A learned potential's quench, relaxed in r²SCAN by VASP.", "cubic_cell_side_angstrom": 10.437, "positions_angstrom": {"Ni": [[9.64, 2.6, 3.67], [6.06, 5.83, 2.58], [5.97, 8.63, 9.82], [1.8, 5.92, 2.87], [6.33, 0.47, 0.58], [9.08, 3.63, 1.32], [4.09, 9.81, 7.37], [4.51, 5.98, 7.69], [6.48, 8.14, 1.79], [5.71, 5.38, 5.24], [0.67, 2.5, 5.67], [1.37, 7.62, 0.93], [7.45, 1.95, 2.32], [3.53, 4.31, 4.1], [3.63, 1.84, 8.49], [6.61, 4.96, 8.74], [7.11, 8.03, 6.03], [1.8, 10.33, 8.33], [4.7, 0.92, 2.62], [2.39, 10.08, 4.02], [3.61, 0.92, 0.34], [9.25, 4.41, 5.69], [0.23, 8.58, 3.71], [8.7, 1.49, 10.25], [9.12, 5.12, 8.06], [10.05, 4.88, 3.32], [2.38, 5.03, 0.65], [6.07, 2.51, 9.44], [10.1, 9.31, 10.07], [7.51, 7.21, 8.49], [2.0, 7.53, 5.01], [8.5, 10.01, 1.5], [5.31, 1.45, 6.79], [3.63, 8.9, 9.65], [8.16, 8.41, 3.48], [9.27, 2.74, 7.61], [3.14, 3.4, 6.43], [4.08, 7.22, 1.11], [1.29, 2.26, 8.09], [0.88, 1.19, 0.01], [0.9, 9.63, 6.08], [5.64, 3.48, 3.12], [4.05, 6.68, 3.72], [8.55, 0.41, 4.03], [8.01, 6.15, 4.43], [6.8, 4.2, 0.84], [0.74, 10.03, 1.92], [9.46, 6.98, 6.51], [1.8, 6.36, 7.25], [8.73, 5.66, 10.23], [4.69, 5.06, 10.26], [2.7, 4.41, 8.6], [8.93, 9.17, 7.76], [3.32, 1.9, 4.49], [1.31, 5.01, 5.27], [3.47, 3.02, 1.81], [1.44, 8.07, 8.88], [7.52, 0.98, 8.08], [4.53, 7.97, 5.82], [0.76, 5.79, 9.43], [6.3, 1.43, 4.57], [0.06, 3.57, 9.76], [4.64, 8.97, 3.38], [9.49, 0.66, 6.33], [0.97, 3.11, 1.65], [6.83, 3.47, 6.73], [8.35, 6.27, 1.97]], "P": [[4.02, 5.15, 2.11], [5.49, 2.46, 1.13], [10.37, 6.58, 4.56], [5.54, 7.94, 7.75], [2.42, 8.48, 6.98], [1.86, 9.67, 0.04], [5.12, 3.22, 5.26], [6.17, 7.48, 4.07]], "Si": [[0.65, 4.28, 7.37], [8.18, 3.52, 9.48], [2.38, 2.89, 10.18], [1.51, 3.35, 3.76], [0.37, 0.6, 4.31], [9.73, 7.33, 8.88], [2.5, 8.16, 2.81], [5.36, 0.37, 8.94], [7.8, 4.22, 3.13], [7.19, 10.38, 6.12], [4.49, 10.38, 5.14], [2.47, 1.1, 6.47], [3.04, 6.56, 9.47], [6.69, 10.22, 2.88], [7.88, 9.75, 9.7], [10.02, 0.74, 8.51], [9.59, 8.06, 1.62], [9.17, 9.0, 5.42], [3.4, 5.82, 5.74], [7.48, 5.69, 6.65], [4.66, 9.46, 1.17], [8.35, 2.34, 5.48], [6.61, 6.45, 0.2], [2.32, 1.18, 2.34], [9.75, 1.43, 1.79], [4.81, 3.73, 8.05], [0.12, 5.46, 1.18]]}}, "density": {"method": "The volume that VASP's r²SCAN gave after the learned potential's quench.", "known_error": "Against 31 measured amorphous metals it was 3% high on average, and its root-mean-square error in a change was 9%.", "g_per_cm3": 7.21}, "resistivity": {"method": "Calculated by the Kubo–Greenwood formula, in r²SCAN without spin, by our plane-wave PAW DFT code, at 500 eV on a shifted 3×3×3 mesh. The formula's delta function is broadened to a half-width of 0.1 eV at 1/e of its height. The conductivity is averaged over the axes. The structure is VASP's relaxed one, with no thermal motion, so the temperature enters only by the Fermi function. Spin–orbit coupling, localisation beyond the cell, and a real sample's impurities, voids and surfaces are left out.", "known_error": "It narrowly missed our bar on 93 measured amorphous metals with under 40% of Mn, Fe and Co. It was about 10% low on average, and the root-mean-square error of the logarithm was 26% (32% among films), against 53% for one constant. By a split made afterwards, the 71 that are based on transition metals give 21% against 28%, with 83% of clearly different pairs in the right order, where our bar is 85%. All ten that measure over 300 µΩ cm came out at 0.4 to 0.7 of that. Only one of the 93 held nitrogen, and none was a boride or phosphide of an early transition metal.", "cautions": ["Some of these results are doubtful; see the notes after them."], "at_300_k_microohm_cm": 145.0, "at_other_broadenings_microohm_cm": {"0.05 eV": 160.0, "0.2 eV": 152.0, "0.4 eV": 167.0}, "notes_on_the_results": {"cautions": ["In this cell, Bragg reflections are stronger than in most of our glasses, and such partial order can lower the resistivity.", "In this cell, the program found no broadening at which the conductivity is level at 300 K.", "Among the checked alloys that were calculated at 100 to 200 µΩ cm, one constant did as well as this method (22%), so a small difference from another such alloy may not be real."]}}, "density_of_states": {"method": "Our sums over the same levels, in r²SCAN without spin, by our plane-wave PAW DFT code, each broadened by exp(−x²/s²) with s = 0.15 eV, and counting both spins.", "known_error": "It wasn't checked against measurements. A measured Sommerfeld coefficient is larger than the bare one, by the electrons' coupling to vibrations and spins.", "at_the_fermi_level_per_ev_and_atom": 0.45}, "run_times": ["r²SCAN ground state and Kubo–Greenwood sums in our DFT code (102 atoms): 165 s on 16 vCPUs (AMD EPYC)."]}